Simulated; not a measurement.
{"formula": "BaLaCuSe2S", "space_group": "Cmcm", "property": "band gap under pressure", "method": {"name": "r²SCAN+rVV10, from cells of slightly less and more volume with the shape and atoms relaxed, at 0 K", "program": "dft", "known_error": "In our tests of r²SCAN on nine mostly stiff crystals without moments, the gap's dE/d ln V was on average 1.0 eV from the measured one and its dE/dP 7 meV per GPa, though a soft crystal's error per GPa can be many times that."}, "notes": ["The remaining notes are on the crystal's structure and ground state.", "r²SCAN+rVV10 puts Cu's and Ag's filled d levels too high, so such a compound's gap is typically 0.6 to 1.1 eV too narrow, and can close."], "caution": "Some of these results are doubtful; see the notes after them.", "structure": {"cell": {"a": 4.225, "b": 13.765, "c": 10.831}, "sites": [["Ba", "4c", 0, 0.2652, 0.25], ["La", "4a", 0, 0, 0], ["Cu", "4c", 0, 0.5321, 0.25], ["Se", "8f", 0, 0.3573, 0.5712], ["S", "4c", 0, 0.9379, 0.25]], "relaxed_in": "r²SCAN+rVV10", "starting_structure": "a calculated one from the Open Quantum Materials Database"}, "values": {"gap_slope_with_pressure_meV_per_GPa": -30.7, "gap_slope_with_log_volume_eV": 1.59, "least_direct_gap_slope_with_log_volume_eV": 0.25, "hydrostatic_bulk_modulus_GPa": 51.7}, "ground_state": {"method": "r²SCAN+rVV10", "program": "dft", "energy_above_hull_meV_per_atom": 2, "band_gap_eV": 1.37, "magnetic_order": "none"}, "notes_on_the_results": {"notes": ["With 2% less and more volume (steps of 0.02 in ln V), and the shape and atoms relaxed, the pressure changes by +1.08 and −0.99 GPa, which is a bulk modulus of 51.7 GPa. Each 1% of volume changes a by 0.29%, b by 0.45% and c by 0.26%.", "The r²SCAN+rVV10 gap changes by −33 meV when squeezed and by +31 meV when stretched, so dE/d ln V is 1.59 eV and dE/dP is −30.7 meV per GPa.", "The least direct gap changes by −4 meV when squeezed and by +5 meV when stretched, so its dE/d ln V is 0.25 eV and its dE/dP is −4.8 meV per GPa.", "A slope of under 1 eV in the volume is within the method's error, so even its sign is unsure."]}, "run_times": {"this_property": ["r²SCAN+rVV10 relaxation in a fixed cell, 6 runs (12 atoms, 144 k-points): from 16 s (3 steps) to 26 s (5 steps) on 16 vCPUs (AMD EPYC), summing to 2.2 min.", "r²SCAN+rVV10 single point with band energies (12 atoms, 48 k-points, bands at 31 k-points): 22 s on 4 vCPUs (AMD EPYC).", "r²SCAN+rVV10 single point with band energies, 2 runs (12 atoms, 48 k-points, bands at 54 k-points): 11 to 21 s each on 16 vCPUs (AMD EPYC).", "Together these used 45 vCPU-minutes."]}}